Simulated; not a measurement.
{"formula": "Ba2CaAl2As4", "space_group": "C2/m", "property": "orbital make-up of the electronic states", "method": {"name": "r²SCAN+rVV10, with Löwdin's projections of the states", "program": "our DFT code", "known_error": "In our tests on 61 crystals, our DFT code and VASP agreed within 0.05 eV on a centre and 1 point on a share nine times in ten, but another choice of orbitals often changes a share by 10 to 60% of itself, and typically moves a centre by 0.1 eV, or by 0.3 for an early metal's d and 0.7 for a metal's p."}, "notes": ["Our DFT code projects the states on free atoms' orbitals, made orthogonal by Löwdin's method, and our own script averages over energy, so counts and shares are approximate.", "A shell's centre is the mean energy of the middle 80% of its filled states, over all its element's atoms, and its marks are the means around their 10% and 90% points. Its count includes its share of the bonds, so a formally empty shell has one too.", "Energies are from the valence-band top, and states are counted down to −17 eV. A shell may have gaps between its marks, so its centre is a mean and needn't be a level. Weight in a distant band can pull a mark far out, and the centre too.", "The shares of the highest filled and the lowest empty state are means over any states that are degenerate with them. Those within 0.3 eV can differ, since a flatter band nearby can outweigh that state.", "The rest of the states lies in shells that aren't named, such as most elements' outer s, or in no orbital, as between the atoms. Most metals' empty p shells aren't projected on, so their neighbours' counts and shares take in part of that weight.", "The empty d shells of Ba and Ca are projected on for the shares, and not for the counts.", "The d shells of Ba and Ca are wide enough to take in part of the neighbours' states, so their weight in the filled states can be too high.", "These states are calculated without spin–orbit coupling, which would split Ba 5p."], "caution": "The crystal's structure or ground state is in some doubt; see the notes after the results.", "structure": {"cell": {"a": 15.914, "b": 4.129, "c": 7.767, "beta": 109.65}, "sites": [["Ba", "4i", 0.1235, 0, 0.5445], ["Ca", "2a", 0, 0, 0], ["Al", "4i", 0.3296, 0, 0.0231], ["As", "4i", 0.2106, 0, 0.181], ["As", "4i", 0.475, 0, 0.2502]], "relaxed_in": "r²SCAN+rVV10", "starting_structure": "a calculated one from the Alexandria database"}, "values": {"filled_shells": {"Ba 5p": {"electrons_per_atom": 6.0, "centre_eV": -13.67, "lower_mark_eV": -14.1, "upper_mark_eV": -12.9}, "Al 3p": {"electrons_per_atom": 1.9, "centre_eV": null, "lower_mark_eV": null, "upper_mark_eV": -1.9}, "As 4s": {"electrons_per_atom": 1.6, "centre_eV": -10.29, "lower_mark_eV": -11.9, "upper_mark_eV": -6.4}, "As 4p": {"electrons_per_atom": 4.4, "centre_eV": -2.22, "lower_mark_eV": -4.8, "upper_mark_eV": -0.7}}, "shares_within_0.3_eV_of_the_valence_band_top_percent": {"As 4p": 79, "Ba 5d": 12, "Ca 3d": 2, "Al 3p": 2, "As 4s": 1, "the rest": 4}, "shares_within_0.3_eV_of_the_conduction_band_bottom_percent": {"Ba 5d": 42, "Al 3p": 23, "Ca 3d": 6, "As 4s": 5, "As 4p": 4, "the rest": 21}, "shares_of_the_highest_filled_state_percent": {"As 4p": 82, "Ba 5d": 11, "Al 3p": 3, "the rest": 3}, "shares_of_the_lowest_empty_state_percent": {"Ba 5d": 43, "Al 3p": 21, "Ca 3d": 9, "As 4s": 4, "As 4p": 2, "the rest": 21}}, "ground_state": {"method": "r²SCAN+rVV10", "program": "our DFT code", "energy_above_hull_meV_per_atom": 5, "magnetic_order": "none"}, "notes_on_the_results": {"notes": ["Part of Al 3p lies far down, among the s bands, which pull its lower mark down to −11.4 eV, and can pull its centre too, which comes out at −5.31 eV, so neither is given as a value.", "The highest energy at which Ba 5p holds most of the states is −13.34 eV, and the next band begins 1.15 eV above that.", "The remaining notes are on the crystal's structure and ground state.", "At its size, the gap in r²SCAN+rVV10 is typically 20 to 40% too narrow, by our tests, and can be under half the real one."]}, "run_times": {"this_property": ["Our DFT code, r²SCAN+rVV10 single point with density of states, 2 runs (9 atoms, 256 k-points, 1,568-point k-mesh for the density of states): 39 to 46 s each on 16 vCPUs (AMD EPYC).", "Of these, the runs added for the analysis of the shells (methods run: r²SCAN+rVV10) used 10 vCPU-minutes.", "Of these, the runs added for the analysis of the band edges (methods run: r²SCAN+rVV10) used 12 vCPU-minutes.", "A calculation may also rest on runs that weren't added for it."]}}